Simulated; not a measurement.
{"formula": "C5H16Cl2O9P2Zn", "space_group": "P-1", "property": "orbital make-up of the electronic states", "method": {"name": "r²SCAN+rVV10, with Löwdin's projections of the states", "program": "our DFT code", "known_error": "In our tests on 61 crystals, our DFT code and VASP agreed within 0.05 eV on a centre and 1 point on a share nine times in ten, but another choice of orbitals often changes a share by 10 to 60% of itself, and typically moves a centre by 0.1 eV, or by 0.3 for an early metal's d and 0.7 for a metal's p."}, "notes": ["Our DFT code projects the states on free atoms' orbitals, made orthogonal by Löwdin's method, and our own script averages over energy, so counts and shares are approximate.", "A shell's centre is the mean energy of the middle 80% of its filled states, over all its element's atoms, and its marks are the means around their 10% and 90% points. Its count includes its share of the bonds, so a formally empty shell has one too.", "What a shell has below the lowest energy that is counted, as in the 2s bands of N, O and F, is left out, so its count can be short.", "In our tests against measurement (in arXiv:1505.05245 and arXiv:2007.11150), r²SCAN put the d states of Zn and Cd 1.6 to 3.2 eV too high.", "Energies are from the valence-band top, and states are counted down to −12 eV, or −17 for Zn 3d. A shell may have gaps between its marks, so its centre is a mean and needn't be a level. Weight in a distant band can pull a mark far out, and the centre too.", "The shares of the highest filled and the lowest empty state are means over any states that are degenerate with them. Those within 0.3 eV can differ, since a flatter band nearby can outweigh that state.", "The rest of the states lies in shells that aren't named, such as most elements' outer s, or in no orbital, as between the atoms. Most metals' empty p shells aren't projected on, so their neighbours' counts and shares take in part of that weight.", "The remaining notes are on the crystal's structure and ground state.", "The gap in r²SCAN+rVV10 is typically 20 to 30% too narrow, by our tests."], "values": {"filled_shells": {"Zn 3d": {"electrons_per_atom": 10.0, "centre_eV": -3.25, "lower_mark_eV": -4.9, "upper_mark_eV": -1.2}, "H 1s": {"electrons_per_atom": 0.6, "centre_eV": -4.67, "lower_mark_eV": -8.9, "upper_mark_eV": -1.5}, "C 2p": {"electrons_per_atom": 3.0, "centre_eV": -4.02, "lower_mark_eV": -7.6, "upper_mark_eV": -1.4}, "P 3p": {"electrons_per_atom": 1.3, "centre_eV": -5.36, "lower_mark_eV": -9.9, "upper_mark_eV": -1.8}, "O 2p": {"electrons_per_atom": 5.0, "centre_eV": -3.09, "lower_mark_eV": -7.0, "upper_mark_eV": -0.6}, "Cl 3p": {"electrons_per_atom": 5.1, "centre_eV": -2.23, "lower_mark_eV": -5.8, "upper_mark_eV": -0.4}}, "shares_within_0.3_eV_of_the_valence_band_top_percent": {"O 2p": 48, "Cl 3p": 24, "C 2p": 14, "Zn 3d": 7, "H 1s": 2, "P 3p": 1, "the rest": 4}, "shares_within_0.3_eV_of_the_conduction_band_bottom_percent": {"Cl 3p": 35, "C 2p": 22, "O 2p": 4, "P 3p": 3, "H 1s": 3, "the rest": 34}, "shares_of_the_highest_filled_state_percent": {"O 2p": 40, "Cl 3p": 33, "C 2p": 17, "Zn 3d": 3, "P 3p": 1, "H 1s": 1, "the rest": 4}, "shares_of_the_lowest_empty_state_percent": {"Cl 3p": 34, "C 2p": 20, "O 2p": 4, "H 1s": 3, "P 3p": 3, "the rest": 35}}, "structure": {"cell": {"a": 7.259, "b": 8.28, "c": 11.624, "alpha": 95.6, "beta": 98.31, "gamma": 92.41}, "sites": [["Zn", "1a", 0, 0, 0], ["Zn", "1e", 0.5, 0.5, 0], ["H", "2i", 0.0118, 0.3092, 0.1524], ["H", "2i", 0.0593, 0.2509, 0.3593], ["H", "2i", 0.0811, 0.4612, 0.4071], ["H", "2i", 0.1536, 0.5899, 0.7723], ["H", "2i", 0.2529, 0.3703, 0.3314], ["H", "2i", 0.2376, 0.6787, 0.4989], ["H", "2i", 0.3128, 0.0174, 0.1461], ["H", "2i", 0.2972, 0.5545, 0.1685], ["H", "2i", 0.3279, 0.1737, 0.0871], ["H", "2i", 0.3312, 0.7807, 0.9295], ["H", "2i", 0.3668, 0.9666, 0.5398], ["H", "2i", 0.4136, 0.6199, 0.6072], ["H", "2i", 0.477, 0.6674, 0.1922], ["H", "2i", 0.4783, 0.8049, 0.0411], ["H", "2i", 0.4736, 0.6928, 0.4778], ["H", "2i", 0.462, 0.0919, 0.3486], ["C", "2i", 0.0056, 0.599, 0.7773], ["C", "2i", 0.1041, 0.3698, 0.3373], ["C", "2i", 0.1097, 0.1784, 0.7404], ["C", "2i", 0.3798, 0.7064, 0.5432], ["C", "2i", 0.3989, 0.8777, 0.6022], ["P", "2i", 0.0611, 0.3159, 0.8687], ["P", "2i", 0.2715, 0.0231, 0.789], ["O", "2i", 0.0576, 0.7832, 0.0659], ["O", "2i", 0.0676, 0.556, 0.1902], ["O", "2i", 0.1835, 0.9451, 0.8806], ["O", "2i", 0.2384, 0.105, 0.1183], ["O", "2i", 0.2414, 0.3939, 0.9308], ["O", "2i", 0.2638, 0.8883, 0.6825], ["O", "2i", 0.4314, 0.5556, 0.1659], ["O", "2i", 0.4505, 0.7418, 0.9632], ["O", "2i", 0.4635, 0.105, 0.8212], ["Cl", "2i", 0.107, 0.9186, 0.3312], ["Cl", "2i", 0.2096, 0.2915, 0.6383]], "relaxed_in": "r²SCAN+rVV10", "starting_structure": "a measured one from the Crystallography Open Database"}, "ground_state": {"method": "r²SCAN+rVV10", "program": "our DFT code", "energy_above_hull_meV_per_atom": 146, "magnetic_order": "none"}, "run_times": {"this_property": ["Our DFT code, r²SCAN+rVV10 single point with density of states (70 atoms, 36 k-points, 280-point k-mesh for the density of states): 3.2 min on 16 vCPUs (AMD EPYC)."]}}